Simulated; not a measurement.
{"formula": "Tl2LaMnBr8", "space_group": "P-1", "property": "Bader charges", "method": {"name": "r²SCAN+U+rVV10 (U = 1.7 eV on Mn), with Bader's analysis of the density", "program": "our DFT code", "known_error": "In our tests on over 100 crystals, our DFT code's and VASP's mean charges of an element differed by 0.01 e in the median, and by about 0.3 e at most, in perchlorates, where our DFT code's match a calculation with all the electrons."}, "notes": ["Sites are numbered by element in the order of the structure's list, and are given only where an element's atoms differ by 0.05 e or more.", "A Bader charge is not an oxidation state: in a salt it's usually smaller, and in an alloy it also counts how the atoms share the space.", "Our own script averages the atoms' charges, and gives any maximum of the density on a bond between two like atoms of a non-metal or metalloid to those atoms.", "The values leave out spin–orbit coupling.", "The remaining notes are on the crystal's structure and ground state.", "In our tests on five chlorides and bromides, the gap in r²SCAN with a U was up to 1.5 eV too narrow.", "r²SCAN+U+rVV10 can choose the wrong magnetic order, or give one to a crystal that really has none."], "caution": "The crystal's structure or ground state is in some doubt; see the notes after the results.", "values": {"mean_charges_e": {"Tl": 0.72, "La": 2.03, "Mn": 1.42, "Br": -0.61}, "charges_of_unlike_sites_e": {"Br1": -0.52, "Br2": -0.59, "Br3": -0.65, "Br4": -0.68}, "mean_basin_volumes_Å3": {"Tl": 30.9, "La": 22.2, "Mn": 11.2, "Br": 36.4}}, "structure": {"cell": {"a": 6.765, "b": 7.241, "c": 8.389, "alpha": 77.5, "beta": 74.47, "gamma": 87.7}, "sites": [["Tl", "2i", 0.5628, 0.5268, 0.705], ["La", "1a", 0, 0, 0], ["Mn", "1b", 0, 0, 0.5], ["Br", "2i", 0.1296, 0.6823, 0.5689], ["Br", "2i", 0.2711, 0.0769, 0.2141], ["Br", "2i", 0.2175, 0.6459, 0.0144], ["Br", "2i", 0.2674, 0.143, 0.658]], "relaxed_in": "r²SCAN+U+rVV10 (U = 1.7 eV on Mn)", "starting_structure": "a calculated one from the Alexandria database"}, "ground_state": {"method": "r²SCAN+U+rVV10", "program": "our DFT code", "energy_above_hull_meV_per_atom": 113, "magnetic_order": "ferromagnetic", "kind_of_order_is_decided_in_this_method": false}, "notes_on_the_results": {"notes": ["The remaining notes are on the crystal's structure and ground state.", "The crystal's relaxation moved far from the starting structure.", "The magnetic order is undecided, since the lowest states are too close to rank with confidence."]}, "run_times": {"this_property": ["Our DFT code, r²SCAN+U+rVV10 single point with Bader charges (12 atoms, 112 k-points, spin-polarised): 69 s on 16 vCPUs (Intel Xeon)."]}}